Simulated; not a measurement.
{"formula": "CdCO3", "space_group": "R-3c", "property": "the elastic constants, and the bulk, shear and Young's moduli", "method": {"name": "small strains, starting from the crystal as relaxed in PBE+D3", "program": "our DFT code", "run_in": "PBE+D3", "as_run": ["Our DFT code strained the relaxed crystal, in PBE+D3."], "by_quantity": ["bulk modulus: PBE+D3, Hill's mean"], "in_general": "The cell is strained slightly along each independent direction, its atoms are relaxed, and the elastic constants are read from the stresses, in the ground state's own method and magnetic order. The moduli are Hill's means for a dense polycrystal at 0 K. They say how a perfect crystal gives at first, and nothing of when it yields or breaks. Our DFT code, VASP or ABINIT gives the forces and stresses, and our own scripts fit the constants to them. Outside our DFT code they also relax the atoms, and they correct VASP's stress for its cutoff."}, "notes": ["Our DFT code strained the relaxed crystal, in PBE+D3."], "values": {"bulk_modulus_in_GPa": 98, "shear_modulus_in_GPa": 34, "Young's_modulus_in_GPa": 91}, "structure": {"cell": {"a": 4.989, "c": 16.325}, "sites": [["Cd", "6b", 0, 0, 0], ["C", "6a", 0, 0, 0.25], ["O", "18e", 0.2593, 0, 0.25]], "relaxed_in": "PBE+D3", "starting_structure": "a measured one from the Crystallography Open Database"}, "notes_on_the_results": {"notes": ["Elastic constants in GPa (atoms relaxed under strains of about 1%, x along a and y in the plane of a and b): C₁₁ = 180, C₁₂ = 94.4, C₁₃ = 74.0, C₃₃ = 97.4, C₄₄ = 33.3, C₁₄ = 12.8.", "A polycrystal, by Hill's mean: bulk modulus 97.9 GPa, shear modulus 33.8 GPa, Young's modulus 90.9 GPa, Poisson's ratio 0.35."]}, "run_times": {"this_calculation": ["Our DFT code, PBE+D3 relaxation in a fixed cell for the elastic constants, 4 runs (10 atoms, 196 k-points): from 28 s (5 steps) to 32 s (6 steps) on 4 vCPUs (AMD EPYC), summing to 1.9 min."]}}